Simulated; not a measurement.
{"formula": "NiNbO4", "space_group": "I4_1md", "property": "electronic permittivity and Born charges", "method": {"name": "HSE06 perturbation theory, with the ions held, on the structure from r²SCAN+U (U = 2.4 eV on Ni), in its magnetic order", "program": "dft", "known_error": "In our tests of HSE06 on 15 magnetic insulators, beside four in which it gave no value or didn't finish, the electronic permittivity was typically 6% from the measured one, and no crystal's mean error was much over 10%, except in two compounds of Eu, whose values were 20 and 51% too high."}, "notes": ["The indices and the reflectance, at normal incidence, hold well below the gap and above the vibrations, and the polarisability is by Clausius and Mossotti's relation. A single permittivity is a mean over directions, and the single index and the reflectance follow from the mean electronic permittivity. The principal indices are listed lowest first, and the birefringence is their spread.", "Tensors have x along a and y in the plane of a and b, and a Born tensor is that of the atom at its site's listed position, with a row for each direction of the field. An element's sites are numbered in the structure's order.", "The structure's stability wasn't tested in HSE06.", "The remaining notes are on the crystal's structure and ground state.", "In our tests on oxides, the gap in r²SCAN with a U missed measured ones by 0.5 eV on average, and was about as often too wide as too narrow.", "r²SCAN+U can choose the wrong magnetic order, or give one to a crystal that really has none."], "caution": "Some of these results are doubtful; see the notes after them.", "structure": {"cell": {"a": 6.622, "c": 5.869}, "sites": [["Ni", "4a", 0, 0, 0], ["Nb", "4a", 0, 0, 0.4952], ["O", "8b", 0, 0.1899, 0.2461], ["O", "8b", 0, 0.1967, 0.7572]], "relaxed_in": "r²SCAN+U (U = 2.4 eV on Ni)", "starting_structure": "a calculated one from the Alexandria database"}, "values": {"electronic_permittivity": 7.16, "refractive_index": 2.68, "principal_refractive_indices": [2.467, 2.467, 3.05], "birefringence": 0.583, "reflectance_below_the_gap": 0.208, "electronic_polarisability_Å3_per_formula_unit": 10.3, "electronic_permittivity_tensor": [[6.09, 0, 0], [0, 6.09, 0], [0, 0, 9.3]], "born_charges_e": [{"site": "Ni", "mean": 2.53, "tensor": [[2.97, 0, 0], [0, 1.34, 0], [0, 0, 3.26]]}, {"site": "Nb", "mean": 7.73, "tensor": [[8.1, 0, 0], [0, 5.12, 0], [0, 0, 9.96]]}, {"site": "O1", "mean": -2.02, "tensor": [[-1.13, 0, 0], [0, -1.95, 0.1], [0, 0.92, -2.98]]}, {"site": "O2", "mean": -3.11, "tensor": [[-1.14, 0, 0], [0, -4.56, -0.38], [0, 0.41, -3.63]]}]}, "ground_state": {"method": "r²SCAN+U", "program": "dft", "energy_above_hull_meV_per_atom": 110, "magnetic_order": "ferromagnetic"}, "notes_on_the_results": {"notes": ["Where the gap without exact exchange is narrow or closed, as it is here, HSE06's electronic permittivity can be far off.", "The remaining notes are on the crystal's structure and ground state.", "Another structure of this formula, one built by analogy with a form of FeNbO₄, in space group C2/m, lies 5 meV per atom below the crystal."]}, "run_times": {"this_property": ["HSE06 single point (12 atoms, 4×4×4 k-mesh, spin-polarised): 86 s on 16 vCPUs (Intel Xeon).", "HSE06 DFPT permittivity and Born charges with their ground state (12 atoms, 4×4×4 k-mesh, further k-points of its own for the field's response, spin-polarised): 3.4 min on 32 vCPUs (Intel Xeon).", "Together these used 2.2 vCPU-hours."]}}